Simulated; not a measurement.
{"material": "amorphous SiO₂/largely crystalline HfO₂ with an oxide layer of Tl, at 3.6×10¹⁴ cations/cm²", "family": "thinner and thicker dipole layers between amorphous silica and largely crystalline hafnia", "design": {"dopant": "Tl", "codopant": null, "share": 50, "cations": 4}, "added_cations_1e14_per_cm2": {"Tl": 3.63}, "method": "Learned potentials made this structure. NEP89 quenched the two films, and PET-MAD relaxed them, and then, with every mass set to 25 u, melted the middle of the stack at 5000 K, held it at 3200 K for 4.5 ps, cooled it to 1400 K in 9 ps and then to 100 K, and relaxed it. r²SCAN at 500 eV (PAW, Γ point, dipole correction) then relaxed it for up to 12 steps, towards 0.12 eV/Å. Atoms tagged 0 stayed where the potentials put them, and those tagged 2 moved as one body. The undoped stacks' and crystalline oxides' values were calculated beforehand in the DFT code, with the same PAW files. A threshold shift is the vacuum step of a blank, which is the same stack with a layer of HfO₂, less this stack's. The blank's layer has as many cations as this one. What HSE06 adds to the blank is taken from a blank with eight. No cell was tested for whether bonds still join the silica to the hafnia.", "check_against_measurements": "At this dose the method failed its check. With La, Al and Y, mean shifts from the blank were 0.165 V off, where predicting no shift gives 0.166, though the three came out in the measured order. From the stack with no layer, which wasn't the check's zero, they were 0.05 V off. The measured values were interpolated or scaled from other doses, and the other elements and quantities are unchecked at this one. No measured shift was compared for Tl.", "limits": "There is no silicon channel, gate metal or fixed charge, and the layer was put at the interface by hand. The potentials have no explicit long-range electrostatics. PET-MAD's energies favour large dipoles more than r²SCAN's do, so it probably exaggerates differences between layers. The slab's free faces can set its gap. The melt's height is fixed by an assumed volume for each oxide, which the added thickness mostly repeats.", "note": "This is one small glass. Its step scatters from glass to glass by 0.6 to 1.2 V, depending on the layer, so only the mean of many is a prediction. A state's shares are as the DFT code divides it among the atoms, and another division would give other shares.", "zero_of_the_shifts": "The blank only adds HfO₂ to HfO₂, which should shift nothing, yet its vacuum step lies 0.21 ± 0.05 V from that of the stack with no layer, for an unknown cause. So the zero of these shifts is unsure by about that much, and those from the blank were mostly more negative than the measured ones.", "threshold_shift_of_all_cells_V": {"mean": -0.675, "standard_error": 0.078, "cells": 127, "mean_from_the_stack_with_no_layer": -0.463}, "r2SCAN": {"vacuum_step_hafnia_less_silica_eV": -1.132, "slab_gap_eV": 3.819, "highest_filled_state_shares": {"Si": 0.03, "O": 0.61, "Hf": 0.02, "Tl": 0.35}, "lowest_empty_state_shares": {"Si": 0.06, "O": 0.4, "Hf": 0.16, "Tl": 0.38}, "threshold_shift_V": -0.807, "largest_force_left_eV_per_angstrom": 0.079, "dopants": {"Tl": {"effective_coordination_number": 4.22, "oxygen_bond_angstrom": 2.654, "share_of_its_oxygens_on_Si": 0.53, "share_of_its_oxygens_on_Hf": 0.65}}, "Si_O_Si_bridges": 43, "oxygens_on_one_Si": 10, "O_O_bonds": 0}, "structure_from_the_learned_potentials": {"cell_angstrom": [10.5, 10.5, 28.0], "elements": "Si O O Si O O O O O O O O O O Si O O O O Si O Si O Si O O O Si O O Si O Si Si O O O O O Si O O Si Si Si Si Si O O O O O O Si Si O O O Si Si Si Si O O O O O O Si Si O O O O O Hf O O Hf Hf O O O Hf Hf O Hf O Hf O O Hf O O O O O O O O O O Hf Hf O Hf O Hf Hf Hf O O Hf O O O O O O O O Hf O O O O O O Hf O O Hf O Hf Hf O Hf O Hf Hf Hf O O O Tl Tl Tl Tl O O", "tags": "011000001100101101111111010100100110011011101011111001101100001100000110122221121212221222111222221221211121111121112211121121211222111122212122111111", "positions_angstrom": [[5.218, 5.362, 8.155], [1.87, 6.361, 11.958], [7.766, 3.837, 9.371], [4.324, 3.213, 6.266], [1.137, 1.319, 6.082], [6.629, 0.207, 6.284], [0.399, 10.289, 8.236], [4.559, 6.758, 7.596], [1.874, 4.528, 10.211], [4.052, 2.059, 12.002], [2.836, 3.386, 5.624], [2.194, 7.564, 6.812], [1.147, 8.33, 10.122], [7.838, 1.337, 8.401], [1.309, 3.173, 9.506], [9.009, 6.043, 10.134], [4.456, 1.588, 6.395], [9.026, 8.714, 9.96], [3.286, 9.471, 14.863], [7.871, 1.416, 12.516], [5.388, 5.669, 9.734], [4.674, 9.562, 9.444], [8.867, 0.208, 12.951], [0.243, 3.18, 17.958], [0.028, 6.51, 5.663], [9.132, 7.742, 12.379], [10.154, 7.907, 7.817], [2.263, 7.792, 11.271], [5.563, 3.87, 5.39], [4.366, 4.037, 7.688], [2.418, 2.088, 12.12], [4.326, 9.26, 6.443], [7.028, 4.199, 6.092], [9.143, 4.696, 9.204], [2.231, 8.867, 12.479], [3.38, 8.829, 8.808], [7.637, 2.713, 6.3], [5.804, 8.412, 9.479], [6.369, 0.702, 12.28], [1.472, 2.885, 6.36], [3.959, 7.505, 11.039], [6.895, 7.172, 11.27], [2.067, 9.795, 13.816], [0.607, 7.782, 6.494], [1.341, 4.805, 11.768], [0.201, 0.11, 6.615], [8.529, 7.411, 10.9], [9.065, 10.249, 16.9], [2.032, 0.863, 13.176], [0.595, 9.354, 14.514], [4.42, 10.358, 10.808], [1.792, 2.91, 7.952], [9.182, 0.542, 6.303], [5.466, 7.141, 10.436], [7.504, 2.268, 9.701], [9.522, 5.233, 7.713], [5.926, 2.109, 10.125], [1.726, 1.985, 10.602], [10.381, 8.952, 9.049], [7.81, 1.194, 6.8], [5.103, 0.162, 6.836], [3.623, 8.076, 7.382], [10.216, 3.487, 9.466], [8.352, 1.831, 11.004], [5.194, 0.178, 8.444], [0.514, 9.245, 5.779], [6.644, 5.122, 7.387], [0.252, 3.848, 5.887], [9.777, 5.136, 6.126], [5.205, 1.214, 11.269], [10.344, 4.691, 12.222], [8.309, 4.967, 5.404], [0.242, 4.649, 18.692], [5.497, 8.605, 20.785], [5.498, 5.886, 20.601], [2.001, 7.141, 22.183], [2.0, 5.887, 20.601], [2.524, 5.162, 16.747], [8.968, 6.247, 18.322], [5.495, 1.885, 22.174], [7.256, 10.044, 18.843], [3.745, 0.592, 22.539], [1.926, 10.29, 17.008], [7.246, 9.723, 21.071], [0.248, 4.478, 21.089], [1.994, 3.36, 20.792], [3.684, 8.976, 17.017], [7.244, 3.033, 22.609], [8.994, 1.885, 22.177], [8.997, 3.364, 20.796], [7.27, 2.073, 18.634], [3.786, 3.698, 17.362], [5.503, 4.938, 17.011], [7.246, 8.287, 22.605], [1.99, 0.637, 20.588], [9.001, 5.892, 20.607], [8.994, 0.638, 20.588], [1.999, 8.607, 20.785], [7.26, 7.369, 18.522], [0.245, 3.032, 22.61], [5.495, 0.634, 20.587], [5.505, 10.237, 16.847], [3.747, 4.475, 21.081], [2.044, 0.987, 18.554], [2.148, 3.614, 12.655], [5.494, 6.358, 18.426], [3.749, 8.289, 22.604], [2.09, 6.278, 18.364], [7.254, 3.698, 17.336], [9.166, 9.071, 13.85], [7.254, 4.802, 18.98], [5.499, 2.5, 16.899], [5.498, 7.139, 22.184], [3.747, 7.413, 18.583], [3.745, 4.825, 18.983], [3.758, 2.09, 18.663], [7.244, 0.591, 22.544], [3.75, 5.844, 22.556], [3.759, 10.057, 18.843], [9.12, 7.748, 16.829], [7.531, 8.859, 14.937], [3.748, 9.724, 21.067], [8.529, 5.129, 16.764], [1.694, 2.762, 17.291], [7.248, 5.844, 22.561], [0.287, 7.246, 18.622], [8.998, 8.61, 20.793], [0.213, 9.982, 18.954], [8.964, 0.923, 18.508], [5.498, 3.36, 20.79], [0.255, 5.845, 22.564], [1.994, 1.885, 22.176], [9.322, 2.724, 17.269], [5.521, 0.968, 18.427], [7.294, 8.871, 17.016], [5.449, 7.751, 16.754], [0.249, 9.726, 21.069], [0.242, 0.591, 22.544], [9.0, 7.142, 22.189], [0.28, 8.886, 17.267], [7.247, 4.478, 21.086], [7.69, 2.54, 13.612], [3.745, 3.033, 22.605], [0.252, 8.288, 22.603], [1.209, 6.036, 14.766], [8.356, 4.841, 13.53], [5.492, 7.55, 14.137], [5.192, 1.268, 14.651], [1.969, 7.758, 16.822], [0.244, 1.989, 19.092]]}, "structure_after_r2SCAN": {"cell_angstrom": [10.5, 10.5, 28.0], "elements": "Si O O Si O O O O O O O O O O Si O O O O Si O Si O Si O O O Si O O Si O Si Si O O O O O Si O O Si Si Si Si Si O O O O O O Si Si O O O Si Si Si Si O O O O O O Si Si O O O O O Hf O O Hf Hf O O O Hf Hf O Hf O Hf O O Hf O O O O O O O O O O Hf Hf O Hf O Hf Hf Hf O O Hf O O O O O O O O Hf O O O O O O Hf O O Hf O Hf Hf O Hf O Hf Hf Hf O O O Tl Tl Tl Tl O O", "tags": "011000001100101101111111010100100110011011101011111001101100001100000110122221121212221222111222221221211121111121112211121121211222111122212122111111", "positions_angstrom": [[5.218, 5.362, 8.155], [1.884, 6.515, 11.928], [7.763, 3.88, 9.348], [4.324, 3.213, 6.266], [1.137, 1.319, 6.082], [6.629, 0.207, 6.284], [0.399, 10.289, 8.236], [4.559, 6.758, 7.596], [1.831, 4.71, 10.092], [4.137, 2.145, 11.801], [2.836, 3.386, 5.624], [2.194, 7.564, 6.812], [1.148, 8.37, 10.073], [7.838, 1.337, 8.401], [1.307, 3.298, 9.454], [9.029, 6.064, 10.159], [4.456, 1.588, 6.395], [9.027, 8.73, 9.961], [3.543, 9.965, 14.478], [7.986, 1.362, 12.445], [5.389, 5.674, 9.734], [4.695, 9.546, 9.431], [9.086, 0.221, 12.736], [0.449, 4.123, 17.388], [0.028, 6.51, 5.663], [9.154, 7.747, 12.4], [10.154, 7.907, 7.817], [2.296, 7.918, 11.209], [5.563, 3.87, 5.39], [4.366, 4.037, 7.688], [2.529, 2.294, 11.967], [4.326, 9.26, 6.443], [7.028, 4.199, 6.092], [9.139, 4.736, 9.202], [2.26, 9.061, 12.343], [3.38, 8.829, 8.808], [7.637, 2.713, 6.3], [5.826, 8.394, 9.417], [6.453, 0.716, 12.202], [1.472, 2.885, 6.36], [3.982, 7.563, 10.996], [6.913, 7.2, 11.245], [2.188, 10.12, 13.592], [0.607, 7.782, 6.494], [1.432, 4.955, 11.69], [0.201, 0.11, 6.615], [8.546, 7.446, 10.917], [9.192, 11.107, 16.376], [2.035, 1.136, 12.979], [0.769, 9.756, 14.393], [4.496, 10.334, 10.807], [1.792, 2.91, 7.952], [9.182, 0.542, 6.303], [5.487, 7.156, 10.413], [7.539, 2.305, 9.668], [9.522, 5.233, 7.713], [5.971, 2.118, 10.049], [1.789, 2.15, 10.511], [10.381, 8.952, 9.049], [7.81, 1.194, 6.8], [5.103, 0.162, 6.836], [3.623, 8.076, 7.382], [10.208, 3.536, 9.476], [8.407, 1.92, 10.963], [5.194, 0.178, 8.444], [0.514, 9.245, 5.779], [6.644, 5.122, 7.387], [0.252, 3.848, 5.887], [9.777, 5.136, 6.126], [5.284, 1.208, 11.19], [10.476, 4.766, 12.26], [8.309, 4.967, 5.404], [0.441, 5.607, 18.101], [5.72, 9.61, 20.22], [5.721, 6.89, 20.035], [2.223, 8.145, 21.617], [2.222, 6.891, 20.035], [2.748, 6.119, 16.211], [9.189, 7.186, 17.718], [5.718, 2.89, 21.608], [7.456, 11.045, 18.337], [3.968, 1.596, 21.973], [2.168, 11.239, 16.42], [7.469, 10.727, 20.505], [0.47, 5.482, 20.523], [2.217, 4.365, 20.226], [3.898, 9.857, 16.588], [7.466, 4.037, 22.043], [9.216, 2.89, 21.611], [9.219, 4.368, 20.23], [7.518, 3.055, 18.106], [4.006, 4.667, 16.795], [5.728, 5.904, 16.463], [7.468, 9.291, 22.039], [2.213, 1.641, 20.022], [9.223, 6.896, 20.041], [9.216, 1.643, 20.022], [2.221, 9.612, 20.219], [7.535, 8.342, 17.919], [0.467, 4.036, 22.044], [5.718, 1.639, 20.021], [5.748, 11.179, 16.346], [3.969, 5.48, 20.515], [2.244, 1.942, 17.97], [2.366, 3.832, 12.49], [5.714, 7.302, 17.905], [3.971, 9.293, 22.038], [2.292, 7.227, 17.837], [7.476, 4.638, 16.792], [9.272, 9.153, 13.833], [7.499, 5.797, 18.406], [5.756, 3.468, 16.391], [5.72, 8.143, 21.618], [3.962, 8.344, 18.16], [3.983, 5.78, 18.424], [3.958, 3.062, 18.076], [7.466, 1.595, 21.978], [3.973, 6.848, 21.99], [3.966, 11.054, 18.322], [9.418, 8.618, 16.013], [7.458, 9.439, 14.51], [3.97, 10.728, 20.501], [8.76, 6.054, 16.158], [1.885, 3.714, 16.703], [7.47, 6.848, 21.995], [0.432, 8.212, 18.04], [9.22, 9.614, 20.227], [0.447, 10.982, 18.353], [9.188, 1.856, 17.943], [5.72, 4.364, 20.224], [0.478, 6.849, 21.998], [2.216, 2.89, 21.61], [9.548, 3.646, 16.675], [5.748, 1.96, 17.9], [7.419, 9.841, 16.49], [5.604, 8.672, 16.339], [0.471, 10.73, 20.503], [0.465, 1.595, 21.978], [9.222, 8.146, 21.624], [0.524, 9.818, 16.642], [7.469, 5.482, 20.52], [7.791, 2.463, 13.577], [3.967, 4.037, 22.039], [0.474, 9.292, 22.037], [0.755, 6.29, 14.531], [8.313, 4.79, 13.186], [5.41, 8.012, 13.889], [5.316, 2.198, 14.276], [2.221, 8.69, 16.427], [0.454, 2.976, 18.549]]}, "run_times": ["melt and quench of 2 cells with the learned potential PET-MAD, 64 runs (150 atoms): 1,851 to 4,333 s each on 4 vCPUs (AMD EPYC, Intel Xeon).", "r²SCAN relaxation, 127 runs (150 atoms): 107 to 1,980 s each on 16 vCPUs (AMD EPYC, Intel Xeon).", "HSE06 single point, 4 runs (150 atoms): 478 to 861 s each on 16 vCPUs (AMD EPYC, Intel Xeon)."]}